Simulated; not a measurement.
{"formula": "CsCuZrS3", "space_group": "Cmcm", "property": "an insulator's band gap by Slater's half-occupation idea, a semilocal stand-in for GW", "method": {"name": "the DFT-1/2 method, starting from the crystal as relaxed in r²SCAN", "program": "VASP 6.6.1; Quantum ESPRESSO 7.5 for the free atoms' tabulated potentials", "run_in": "PBEsol-1/2", "in_general": "Ferreira, Marques and Teles's method (2008) adds to PBEsol the change in an atom's potential on losing half an electron, cut off to give the widest gap. It is self-consistent, without spin–orbit coupling. Against Tran and Blaha's measured gaps (2017), ours average 0.3 eV too wide for 32 semiconductors (at worst 1.0), and too narrow for five wide-gap oxides (0.5), seven wide-gap halides (1.0), and copper(I) oxide and halides (0.9). Quantum ESPRESSO's atomic code gives that change in the potential, and VASP the levels. Our own scripts trim the change, add it to the PAW data, choose the shells and radii, and find the band edges.", "caveats": ["The compounds of copper(I) that we compared with measurement have much Cu d at the top too. On average the gaps of three halides and an oxide came out 0.9 eV too narrow, and those of six chalcopyrites with S, Se or Te 0.3 eV.", "Its base functional and its rule for d shells were kept here partly because the alternatives overshot measured gaps further, and this crystal may have been among those compared."]}, "structure": {"cell": {"a": 3.786, "b": 15.514, "c": 9.86}, "sites": [["Cs", "4c", 0, 0.258, 0.25], ["Cu", "4c", 0, 0.5338, 0.25], ["Zr", "4a", 0, 0, 0], ["S", "4c", 0, 0.9459, 0.25], ["S", "8f", 0, 0.3901, 0.5521]], "relaxed_in": "r²SCAN", "starting_structure": "a calculated one from the Alexandria database"}, "values": {"band_gap_in_PBEsol-1/2_in_eV": 2.11, "excess_of_the_least_direct_gap_over_the_band_gap_in_PBEsol-1/2_in_eV": 0}, "notes_on_the_results": {"notes": ["Band gap in PBEsol-1/2, by VASP, on the structure that r²SCAN gave: 2.11 eV, direct, at Γ.", "In plain PBEsol, the valence top's projection on the atoms' orbitals is 50% S p and 48% Cu d. Half an electron was taken from each of S 3p and Cu 3d.", "The radii were scanned on a coarser k-mesh, where plain PBEsol gives a gap of 0.60 eV. Each shell was scanned with the other kept shells corrected. With S 3p's potential cut off at 1.61, 1.88 and 2.20 Å, the gap is 2.03, 2.11 and 2.01 eV, against 1.30 without it, so 1.86 Å was taken, at the peak of a curve through those. With Cu 3d's potential cut off at 2.16, 2.53 and 2.96 Å, the gap is 2.00, 2.10 and 2.00 eV, against 1.09 without it, so 2.53 Å was taken.", "With the correction, the projection is 58% Cu d and 41% S p at the valence top, and 71% Zr d at the conduction bottom. The compounds of copper(I) that we compared with measurement have much Cu d at the top too. On average the gaps of three halides and an oxide came out 0.9 eV too narrow, and those of six chalcopyrites with S, Se or Te 0.3 eV.", "Band gap in r²SCAN itself, by our DFT code in the ground state: 0.87 eV, direct, at Γ."]}, "run_times": {"this_calculation": ["VASP, PBEsol-1/2 ground state and band-edge search, with the coarser runs that choose the correction (12 atoms, 81 k-points): 12 min on 16 vCPUs (AMD EPYC)."]}}